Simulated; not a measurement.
{"formula": "Zr5CSb3", "space_group": "P6_3/mcm", "property": "a calculation that gave no result", "of": {"calculation": "a search for hops in a learned potential", "settings": {"ion": "Zr", "by": "interstitial"}}, "method": {"name": "a search for hops in a learned potential, for the crystal as relaxed in r²SCAN", "program": "UPET 0.3.1, and the DFT code"}, "structure": {"cell": {"a": 8.406, "c": 5.871}, "sites": [["Zr", "4d", "1/3", "2/3", 0], ["Zr", "6g", 0.2202, 0, 0.25], ["C", "2b", 0, 0, 0], ["Sb", "6g", 0.5958, 0, 0.25]], "relaxed_in": "r²SCAN", "starting_structure": "a calculated one from the Materials Project"}, "ground_state": {"method": "r²SCAN", "program": "dft", "energy_above_hull_meV_per_atom": 0, "magnetic_order": "none"}, "notes_on_the_results": {"notes": ["No barrier is given for interstitial Zr, since the search in the learned potential failed to reach the saddle of a hop that may decide the barrier, and a second search, in PET-OMat, gave no sound path either. So DFT had no sound path to calculate. The search ran in the learned potential PET-MAD, in a supercell of 54 atoms that repeats every 10.3 Å, with the crystal's lattice held. The interstitial and its saddles were then relaxed again in a cell of 324 atoms (17.8 Å), whose energies are given. The interstitial can rest in several forms. Form A is a pair of Zr atoms 2.28 Å apart that share one Zr2 site. Form B, which is 0.56 eV higher, is a pair of Zr atoms 2.38 Å apart that share one Zr2 site. Energies are counted from the interstitial's lowest form. The interstitial's lowest hops are one from form A to form A, in which 3 atoms move together, by 3.25, 1.12 and 1.12 Å, with its saddle at 0.65 eV; one from form B to form B, in which 3 atoms move together, by 1.16, 0.92 and 0.92 Å, at 0.70 eV; one from form A to form B, in which 3 atoms move together, by 1.74, 1.12 and 0.92 Å, at 0.71 eV; one from form A to form A, in which 3 atoms move together, by 1.97, 1.12 and 1.12 Å, at 0.72 eV; one from form B to form B, in which 3 atoms move together, by 3.79, 0.92 and 0.92 Å, at 1.19 eV. Of 40 candidate hops, 24 were followed to a saddle, and 17 of those proved to be several hops in a row. The search dropped 9 of the 40 beforehand, for lying over about 5 eV halfway or for sliding to another resting place. As the potential relaxes them, without DFT, the hops that it followed to a saddle cross the crystal along c at 0.71 eV, which is at best an upper limit. That figure doesn't count as a value. Halfway along, and roughly relaxed by the potential in the smaller cell, 2 hops whose saddles weren't reached lie at 0.36 eV (though its saddle is probably over 0.50) and 0.62 eV. The search broke down there, so that is no result. The search was then repeated with PET-OMat as the potential. As the potential relaxes them, without DFT, the hops that it followed to a saddle cross the crystal along c at 0.71 eV, which is at best an upper limit. That figure doesn't count as a value. Halfway along, and roughly relaxed by the potential in the smaller cell, one hop whose saddle wasn't reached lies at 0.50 eV. The search broke down there, so that is no result. Every barrier, place, length and energy here, but the perfect crystal's, comes from structures that the learned potential relaxed and DFT didn't. Fixed settings of the search for hops, unless a run says otherwise: BFGS relaxes the defect's forms to 0.015 eV/Å or for 150 steps, whichever comes first. Each hop is first relaxed halfway along, in up to 5 of the roomiest ways past the atoms in between. Only hops that may bear on a barrier, and a few more, get a band, by one of those ways. Another way gets one only if its middle lies below that band's top, so a lower way can be missed. A band starts with 5 to 9 images between its ends, and has springs of 1 eV/Å² and the improved tangent. FIRE moves it to 0.3 eV/Å or for 25 steps, and then, with its top image climbing and looser limits for the others, to 0.04 eV/Å or for 80 steps. A band that passes a resting place is split there. A top image that hasn't settled is then moved on its own, by BFGS. A hop is given up if its ends relax to other places, if over 0.12 eV/Å is left on its top image, or if an atom jumps over 2.2 Å between images. In a larger cell BFGS relaxes each form and saddle to 0.01 eV/Å or for 110 steps, with a saddle kept from moving along its unstable mode, or along its band if none is found. It counts as lost there if its fastest atom's distance to one of its 4 nearest neighbours changes by over 0.3 Å. Any band still running 120 minutes into the search is stopped, and so is any relaxation at 180 minutes. Fixed settings of the denser bands in PET-MAD: up to 12 hops that still have no saddle, and may decide the easiest path or the barrier that was asked for, get such bands from two starts, and keep the lower. Those have 7 to 35 images between their ends, whatever number the run has set, and springs of 5 eV/Å². FIRE moves them whole for up to 250 steps, and only then do their top images climb, by BFGS. They are given up 220 minutes into the search, and in this potential the search's other two limits on time are 180 minutes longer than usual. Within one search, any second potential only recalculates the energies, with no atom moved, and its figures aren't given here."]}, "run_times": {"this_calculation": ["The learned potential PET-MAD, relaxations and nudged elastic bands for an interstitial's hops, then single points of the smaller cell in PET-OMat (55 atoms, at least 24 paths, minima and saddles relaxed again with 325 atoms): 45 min on 16 vCPUs (AMD EPYC).", "The learned potential PET-OMat, relaxations and nudged elastic bands for an interstitial's hops, then single points of the smaller cell in PET-MAD (55 atoms, at least 8 paths, minima and saddles relaxed again with 325 atoms): 25 min on 16 vCPUs (AMD EPYC).", "Together these used 19 vCPU-hours."]}}